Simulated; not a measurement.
{"formula": "CoSc2SnO6", "space_group": "R3", "property": "altermagnetism and spin splitting", "method": {"name": "r²SCAN+U (U = 2.3 eV on Co)", "program": "dft", "known_error": "Its classing of a given order agreed with a second analysis for all 137 antiferromagnets in our tests, so it is as sure as the calculated order and structure."}, "notes": ["The values leave out spin–orbit coupling.", "The remaining notes are on the crystal's structure and ground state.", "In our tests on oxides, the gap in r²SCAN with a U missed measured ones by 0.5 eV on average, and was about as often too wide as too narrow.", "r²SCAN+U can choose the wrong magnetic order, or give one to a crystal that really has none."], "values": {"is_altermagnet": false, "largest_spin_moment_within_a_sphere_μB": 2.6}, "structure": {"cell": {"a": 5.306, "c": 14.249}, "sites": [["Co", "3a", 0, 0, 0], ["Sc", "3a", 0, 0, 0.2145], ["Sc", "3a", 0, 0, 0.7143], ["Sn", "3a", 0, 0, 0.5064], ["O", "9b", 0.0072, 0.3091, 0.1094], ["O", "9b", 0.0387, 0.6692, 0.274]], "relaxed_in": "r²SCAN+U (U = 2.3 eV on Co)", "starting_structure": "a calculated one from the Alexandria database"}, "ground_state": {"method": "r²SCAN+U", "program": "dft", "energy_above_hull_meV_per_atom": 44, "magnetic_order": "antiferromagnetic"}, "notes_on_the_results": {"notes": ["In the calculated order, spins are parallel out to 5.31 Å, and opposed in all of the Co–Co pairs at 5.65 Å and in all at 7.75 Å. The real crystal's pattern can be another.", "It isn't an altermagnet, since a translation takes one spin's atoms to the other's, which makes the two spins' bands the same at every k-point. None of the orders that were searched is one."]}}